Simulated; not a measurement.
{"property": "formation energy and charge levels of a defect in a 2D semiconductor or insulator", "host": "monolayer MoS₂ (2H) under 2% biaxial compression", "formula": "MoS2", "defect": "an adatom of K", "symbol": "K_ad", "series": ["Adatoms on monolayer MoS₂ under 2% biaxial compression, with what is put in changing", "K_ad in monolayer MoS₂, with the biaxial strain changing"], "method": "Plane-wave PAW DFT in our DFT code, on a free-standing monolayer that repeats only in its plane, with no symmetry and no vibrations. r²SCAN+rVV10 made 66 rough relaxations in a cell of 48 sites at one k-point, from different sites, remade bonds, random moves and net spins, and from the lowest neutral shapes among 120 relaxations in a learned potential. The search had no starts from the learned potential PET-MAD. In 3,051 other cases its starts gave a neutral form over 0.1 eV (4% of a typical gap) below the other first starts' in 1.0%, and such a form of another defect in 2.4%. That test covered only neutral states. r²SCAN+rVV10 relaxed the lowest few at each charge in the main cell of 108 sites at Γ, and HSE06, which has no dispersion here, relaxed the lowest few of those, and each charge's shape at the next. r²SCAN+rVV10 also tried HSE06's lowest. rev-vdW-DF2 relaxed only r²SCAN+rVV10's lowest, or failing that HSE06's. Each of these three functionals has its own lattice, which is strained and held. Forces were brought under 0.025 eV/Å. The charges from −2 to +2 were tried. The screened hybrid is a single point on HSE06's structure. It is r²SCAN with a share of exact exchange that follows the sheet's calculated screening, from 6% at short range to 100% at long range. Spin–orbit coupling is only in the values that name it, which are single points with any moment along the normal. Each listed charge's lowest state in the main cell was tested by our DFT code's search for lower electronic states. A charged cell is corrected to a lone defect by our own form of the dielectric-slab correction (after Komsa and others, Phys. Rev. X 4, 031044), with r²SCAN+rVV10's static polarisabilities and the far atoms' potentials.", "lab_check_and_known_error": "This kind missed its lab check for levels, sites and ionisation energies, and passed it for the type of doping. The levels were measured by tunnelling in Mo and W dichalcogenides on substrates, while these sheets are free, and are themselves uncertain by 0.1 to 0.35 eV. With spin–orbit shifts added, HSE06's one-electron levels missed 21 measured depths by 0.30 eV on average (14% of the gap, against a mark of 10%), mostly by being shallower, and ordered 87% of clearly different pairs rightly. Its charge transition levels missed 12 by 0.29 eV (15%), the screened hybrid's by 0.27 (14%), and both ordered only 55% rightly. HSE06 had the measured type of doping in 24 of 26 cases, and the site, shape or spin in 10 of 14, some of them measured on thicker crystals, and two hosts' ionisation energies missed by 3% on average. Before doubtful measurements were set aside those were 25 of 29, 10 of 15 and, for three hosts, 6%. No formation energy was checked against a measurement. In r²SCAN+rVV10, and mostly in Mo and W dichalcogenides, a cell about twice as large moved formation energies and levels by 0.02 eV on average (under 1% of the mean energy or gap), though a shallow carrier's can move by 0.2. In that functional VASP repeated 49 formation energies to 0.02 eV on average (0.7% of their mean size), and 99 levels to under 0.01 eV (0.3% of the gap). In 59 cases from across this kind, a search with three times the starts found an HSE06 state that was over 0.1 eV lower (4% of a typical gap) at 10 of 195 charges, by up to 0.85 eV, though at none in a Mo or W dichalcogenide.", "definitions": "A defect counts as named while its guests stay near their sites and no other atom leaves its own by most of a bond. Other defects of the same atoms, such as swaps, weren't searched in full. Charge transition levels are thermodynamic, between the lowest shapes and spins found at each charge, and include the weakly screened energy of charging a sheet in vacuum. Of the band gaps, only the screened hybrid's and G₀W₀'s have that energy too, so a level just beyond another method's edge (a negative depth) can be inside a free sheet's gap. The screened hybrid's depths can be a few tenths of an eV too large, as its gap is mostly wider than G₀W₀'s and lacks spin–orbit coupling. A substrate or a dielectric would narrow the gap, and make donors and acceptors shallower. A carrier spreads over the cell if its mean weight on the outer half of the atoms is over 60% of that on all. A charge that is only such a carrier isn't counted, and a method that doesn't hold a charge has no value for its levels. A defect that is positive at mid-gap acts as a donor, and one that is negative as an acceptor, while a neutral one may still be a deep trap. There two charges are given where a level lies within 0.1 eV, and a neutral defect's spread carrier counts as given up. The screening length is 2π times the in-plane polarisability. One-electron levels are Kohn–Sham eigenvalues above that method's valence band, aligned by the far atoms with no charge correction. They're among the ten bands on either side of the last filled one, less those that spread over the cell. Without spin or spin–orbit coupling each holds two electrons. HSE06's solid reservoirs have r²SCAN+rVV10's cells, which are scaled to its own minimum unless they hold layers, chains or molecules. In a limit that is rich in one of the host's elements, the monolayer sets the other's, and no further compound is considered. A method in which the monolayer is unstable against its elements has no such limits. Heights count from the bent sheet, and nearest atoms are in Å from the defect's middle, with z along the normal. Moments are Hirshfeld's. A small v is a vacancy.", "notes": ["At the charge +2, r²SCAN+rVV10 didn't hold a further hole at the defect.", "At the charge -2, r²SCAN+rVV10 didn't hold a further electron at the defect.", "In the screened hybrid the charge -1 is stable over less than 0.15 eV, which is within the method's error."], "host_values": {"lattice_constants_Å": {"HSE06": [3.087], "r²SCAN+rVV10": [3.109], "rev-vdW-DF2": [3.107]}, "bonds_in_HSE06_Å": {"Mo–S": [2.37]}, "band_gap_eV": {"HSE06": 2.5, "screened hybrid": 3.01, "r²SCAN+rVV10": 2.03, "rev-vdW-DF2": 1.81, "r²SCAN+rVV10 with spin–orbit coupling": 1.92}, "valence_band_from_the_vacuum_eV": {"HSE06": -6.28, "screened hybrid": -6.58, "r²SCAN+rVV10": -6.1, "rev-vdW-DF2": -6.07, "r²SCAN+rVV10 with spin–orbit coupling": -6.03}, "static_screening_length_in_r²SCAN+rVV10_Å": 41.1, "formation_energy_eV_per_formula_unit": {"HSE06": -2.88, "r²SCAN+rVV10": -2.73, "rev-vdW-DF2": -2.64}}, "formation_energy_when_neutral_eV": {"caution": "Some of these results are doubtful; see the notes after them.", "from bcc K": {"HSE06": -0.51, "r²SCAN+rVV10": -0.87, "rev-vdW-DF2": -0.78}, "notes_on_the_results": {"caution": ["In r²SCAN+rVV10 and rev-vdW-DF2 a carrier spreads over the cell, unlike in HSE06."]}}, "energy_released_as_the_free_neutral_atom_joins_the_sheet_eV": {"HSE06": 1.35, "r²SCAN+rVV10": 1.79, "rev-vdW-DF2": 1.61}, "charge_with_the_Fermi_level_at_mid_gap": {"HSE06": "+1", "screened hybrid": "+1", "r²SCAN+rVV10": "+1", "rev-vdW-DF2": "+1"}, "charges_stable_within_the_gap": {"HSE06": [1, 0], "screened hybrid": [1, 0, -1]}, "charge_transition_levels": [{"transition": "(+1/0)", "caution": "Some of these results are doubtful; see the notes after them.", "from_the_vacuum_eV": {"HSE06": -4.33, "screened hybrid": -4.37, "r²SCAN+rVV10": -4.49, "rev-vdW-DF2": -4.67, "r²SCAN+rVV10 with spin–orbit coupling": -4.5}, "above_the_valence_band_eV": {"HSE06": 1.96, "screened hybrid": 2.2, "r²SCAN+rVV10": 1.61, "rev-vdW-DF2": 1.4, "r²SCAN+rVV10 with spin–orbit coupling": 1.53}, "below_the_conduction_band_eV": {"HSE06": 0.54, "screened hybrid": 0.81, "r²SCAN+rVV10": 0.42, "rev-vdW-DF2": 0.41, "r²SCAN+rVV10 with spin–orbit coupling": 0.39}, "notes_on_the_results": {"caution": ["In r²SCAN+rVV10, rev-vdW-DF2 and r²SCAN+rVV10 with spin–orbit coupling a carrier spreads over the cell, unlike in HSE06."]}}, {"transition": "(0/-1)", "from_the_vacuum_eV": {"HSE06": -3.46, "screened hybrid": -3.6}, "above_the_valence_band_eV": {"HSE06": 2.82, "screened hybrid": 2.97}, "below_the_conduction_band_eV": {"HSE06": -0.32, "screened hybrid": 0.04}}], "agreement_of_the_methods": "HSE06, r²SCAN+rVV10 and rev-vdW-DF2 agree on the sign of the formation energy from the elements, and span 0.36 eV, or 41% of the largest. HSE06, screened hybrid, r²SCAN+rVV10 and rev-vdW-DF2 agree on its charge at mid-gap. From the vacuum, the 4 functionals' (+1/0) levels span 0.34 eV, or 14% of HSE06's gap. From the vacuum, the 2 functionals' (0/-1) levels span 0.14 eV, or 6% of HSE06's gap.", "states": [{"charge": 1, "method": "HSE06", "net_spin_μB": 0, "structure": "One K lies 2.71 Å beyond the sheet's outer plane of atoms, in line with a site of Mo along the normal, with 3 S at 3.25 Å and 1 Mo at 4.27 Å.", "Bader_charges_e": ["K +0.93"], "one_electron_levels_in_the_gap_eV": {"HSE06": [], "r²SCAN+rVV10 with spin–orbit coupling": []}, "charge_correction_eV": 1.21, "nearest_atoms": ["K 0.00 0.00 4.29", "S 0.00 1.79 1.58", "S 1.55 -0.90 1.58", "S -1.56 -0.90 1.58", "Mo 0.00 0.00 0.02"]}, {"charge": 0, "method": "HSE06", "net_spin_μB": 1, "structure": "One K lies 2.54 Å beyond the sheet's outer plane of atoms, in line with a site of Mo along the normal, with 3 S at 3.10 (×2) and 3.13 Å and 1 Mo at 4.11 Å.", "largest_moments_μB": ["Mo 0.46", "Mo 0.08", "Mo 0.08"], "Bader_charges_e": ["K +0.90"], "one_electron_levels_in_the_gap_eV": {"HSE06": ["1.89: up, filled, 61% on Mo, 38% on S", "0.11: down, filled, 72% on Mo, 28% on S"], "r²SCAN+rVV10 with spin–orbit coupling": []}, "nearest_atoms": ["K 0.00 0.00 4.12", "S -1.54 -0.86 1.57", "S 1.54 -0.86 1.57", "S 0.00 1.89 1.62", "Mo 0.00 0.16 0.01"], "next_states_found": [{"higher_by_eV": {"HSE06": 0.03}, "net_spin_μB": 1, "structure": "One K lies 2.54 Å beyond the sheet's outer plane of atoms, in a hollow, with 3 S at 3.08 and 3.13 (×2) Å."}, {"higher_by_eV": {"HSE06": 0.04}, "net_spin_μB": 1, "structure": "One K lies 2.59 Å beyond the sheet's outer plane of atoms, in line with a site of Mo along the normal, with 3 S at 3.14 Å and 1 Mo at 4.15 Å."}]}, {"charge": -1, "method": "HSE06", "net_spin_μB": 0, "structure": "One K lies 2.48 Å beyond the sheet's outer plane of atoms, in a hollow, with 3 S at 3.04 (×2) and 3.06 Å.", "Bader_charges_e": ["K +0.88"], "one_electron_levels_in_the_gap_eV": {"HSE06": ["2.05: filled, 53% on Mo, 46% on S"]}, "charge_correction_eV": 0.46, "nearest_atoms": ["K 0.00 0.00 4.06", "S 1.46 0.96 1.57", "S -0.10 -1.74 1.57", "S -1.68 0.97 1.69", "S 2.99 -1.73 1.58"]}], "lowest_neutral_shapes_of_the_search": [{"method": "r²SCAN+rVV10, roughly, in the small cell", "above_the_lowest_eV": 0.0, "net_spin_μB": 1, "structure": "One K lies 2.47 Å beyond the sheet's outer plane of atoms, in line with a site of Mo along the normal, with 3 S at 3.04 and 3.08 (×2) Å and 1 Mo at 4.04 Å."}, {"method": "r²SCAN+rVV10, roughly, in the small cell", "above_the_lowest_eV": 0.03, "net_spin_μB": 1, "structure": "One K lies 2.48 Å beyond the sheet's outer plane of atoms, in a hollow, with 3 S at 3.05 and 3.08 (×2) Å."}], "run_times": ["r²SCAN+rVV10 single point in our DFT code (48 atoms): 12 s on 4 vCPUs (AMD EPYC).", "r²SCAN+rVV10 rough relaxations of the search, up to eight in turn, in our DFT code, 13 runs (49 atoms): 71 to 8,105 s each on 4 vCPUs (AMD EPYC 9755).", "relaxations with a learned potential, and not DFT (49 atoms): 2 s on one shared H100.", "r²SCAN+rVV10 single point in our DFT code, 4 runs (108 to 109 atoms): 25 to 110 s each on 16 vCPUs (AMD EPYC, AMD EPYC 9755, Intel Xeon 6975P-C).", "r²SCAN+rVV10 relaxation in our DFT code, 9 runs (109 atoms): 67 to 1,069 s each on 16 vCPUs (AMD EPYC 9755, Intel Xeon 6975P-C).", "HSE06 single point in our DFT code (108 atoms): 11 s on one H200.", "HSE06 relaxation in our DFT code, 9 runs (109 atoms): 10 to 40 s each on one H100.", "HSE06 search for a lower electronic state in our DFT code, 4 runs (109 atoms): 32 to 66 s each on one H100.", "r²SCAN+rVV10 search for a lower electronic state in our DFT code, 4 runs (109 atoms): 302 to 458 s each on 16 vCPUs (AMD EPYC 9755, Intel Xeon 6975P-C).", "screened hybrid single point in our DFT code (108 atoms): 22 s on one H200.", "screened hybrid single point with a search for a lower electronic state in our DFT code, 3 runs (109 atoms): 31 to 98 s each on one H100.", "rev-vdW-DF2 single point in our DFT code (108 atoms): 20 s on 16 vCPUs (AMD EPYC).", "rev-vdW-DF2 relaxation with a search for a lower electronic state in our DFT code, 3 runs (109 atoms): 65 to 173 s each on 16 vCPUs (AMD EPYC 9755, Intel Xeon 6975P-C).", "r²SCAN+rVV10 spin–orbit single point in our DFT code (108 atoms): 13 s on one H200.", "r²SCAN+rVV10 spin–orbit single point with a search for a lower electronic state in our DFT code, 2 runs (109 atoms): 16 to 31 s each on one H100."]}